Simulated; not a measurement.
{"film": "amorphous InGaZnO₄ (cooled at 3 K/ps)", "defect": "an oxygen vacancy", "method": "Plane-wave PAW DFT in VASP 6.6.1, with the potentials In_d, Ga_d_GW, Zn, O and H, at 450 eV, in a periodic amorphous cell of about 72 metal atoms, made self-consistent at the one k-point (¼, ¼, ¼). Each run begins with a rough one in PBEsol, which in a charged cell gives a BRMIX warning, as it starts from neutral atoms. Every run is a single point at a structure that r²SCAN relaxed in our DFT code, in a cell that a learned potential had quenched. A defect's structure is a minimum from a search about one site. It needn't be the lowest there, nor its charge the stable one. The cell has one defect for about 100 O, and a uniform background cancels any charge. Its O are matched to the perfect film's by the least movement, which also names any vacant site, and a distance from the defect is from the nearest of that site and its H. r²SCAN and LAK are meta-GGAs, and HSE06 is a screened hybrid. A quadrupole coupling, as NMR sees it, is C_Q = eQV_zz/h, where V_zz is the largest principal value in size of the electric field gradient at the nucleus, with the atoms at rest and no spin. η is that tensor's asymmetry, from 0 to 1, and near 1 the sign of C_Q means little. Q is 2.85783 for ²H, −25.58 for ¹⁷O, 772 for ¹¹⁵In, 107 for ⁷¹Ga and 122 for ⁶⁷Zn, in mb (Pyykkö, Mol. Phys. 116, 1328, 2018), the last good to 8%. The cores are frozen, so their polarisation is left out. The atoms described are any H, any hydroxyl's O, the nearest metal to any H on metal and, where electrons are trapped, the nearby metal or pair of metals whose spheres gain most s electrons in r²SCAN. Beside an H, those must also match the metals that hold the electrons in our DFT code. If that leaves no O or no metal, the most changed one is added, which is that within 4 Å whose 1s level the defect moves most, up or down. In, Ga and Zn count as bonded to O within 2.65, 2.35 and 2.5 Å, and to H within 2.45, 2.2 and 2.25, and H to O within 1.3.", "film's_making": "The film is modelled by 8 cubic, periodic and stoichiometric cells of 168 atoms, with no surface and no hydrogen of their own. A learned potential cooled each from a melt, at 3 K/ps from 1,900 to 700 K, at no pressure. r²SCAN relaxed the cells to zero pressure, though a cube keeps a shear stress of about 1 GPa, and aged them: it put a vacancy (neutral, and +2) or a proton at each O, or a hydride beside each metal atom, relaxed, undid that and relaxed again, and kept any form that was over 0.04 eV lower with no O–O or metal–metal bond. A wider search can still find lower ones. A sputtered or ALD film isn't made so, and its structure may differ.", "known_errors": "Against PySCF's r²SCAN with all electrons in 11 small molecules, the gradients at In, Ga and Zn were on average 10 to 12% too small with the usual potentials, and 2 to 4% with semicore ones, which free the next s and p shells. With either they were about 4% too small at O, and 3% too large at H. In four cells of amorphous InGaZnO₄, semicore potentials raised In's by 10%, Ga's by 9% and Zn's by 4%. No value here is corrected for that. In five defects' cells with the usual potentials, a cutoff of 600 eV or four k-points moved an element's in r²SCAN by under 1% on average. No larger cell was tried, and no second code has repeated a film.", "lab_check": "Against seven measured couplings of Zn, Ga and O in crystalline oxides and hydroxides, r²SCAN's median miss was 20%, which misses our bar of 15%, LAK's 20% and HSE06's 18%. r²SCAN's were 20 to 26% too small at three Ga, 43% at the one Zn, and up to 17% too large at three O. With semicore potentials, which we tried afterwards, its median miss was 18%. We found none at In or H, or in a film.", "series": "Quadrupole couplings: oxygen vacancies in amorphous InGaZnO₄ (cooled at 3 K/ps)", "cell": {"name": "cell 2, site 154", "atoms_with_no_defect": "In24 Ga24 Zn24 O96", "side_Å": 12.95, "film's_density_g/cm³": 5.88}, "charge": "0", "metals_about_the_vacant_site_in_the_perfect_film": "InGa2", "atoms_within_4_Å_of_the_defect_or_described_below,_by_their_numbers_in_this_cell,_xyz_in_Å": "the vacant site: 0.00 0.00 0.00; Ga 31: -0.57 0.78 -1.13; Ga 42: -0.28 -1.66 -0.38; In 16: 1.64 0.60 1.67; O 153: -2.46 0.83 -1.09; O 85: 1.35 -1.46 2.08; O 99: -0.05 0.45 -2.94; O 146: 1.34 -2.56 -0.74; O 91: -0.51 2.73 -1.16; O 74: -1.60 -2.00 -1.62; O 131: 1.51 2.61 0.93; O 93: -0.88 -2.87 0.98; O 150: 3.17 0.17 0.39; In 4: -3.01 0.50 0.95; O 112: -1.99 -0.42 2.48; O 141: 0.29 1.11 3.22; Ga 30: 1.86 0.54 -3.09; O 94: 2.24 2.01 -2.07; In 2: 3.30 -1.49 -0.84; O 164: -2.42 2.71 1.03; Ga 34: 0.36 3.79 0.13; Zn 64: 1.90 -3.18 1.20", "nuclei": [{"nucleus": "¹⁷O of atom 85", "is": "the most changed O within 4 Å", "neighbours_(and_how_many_O_each_metal_has)": "Ga at 1.81 Å (4 O), Zn at 2.01 Å (4 O), In at 2.13 Å (5 O)", "from_the_defect_Å": 2.88, "in_the_perfect_film": "Ga at 1.80 Å (4 O), Zn at 1.99 Å (4 O), In at 2.16 Å (6 O)", "moved_from_there_Å": 0.07, "in_the_perfect_film_in_r²SCAN": {"C_Q_MHz": 4.94, "η": 0.32}, "C_Q_MHz": {"r²SCAN": 5.13, "LAK": 4.81, "HSE06": 5.34}, "η": {"r²SCAN": 0.07, "LAK": 0.09, "HSE06": 0.06}}, {"nucleus": "⁷¹Ga of atom 31", "is": "a metal with a share of the trapped electrons", "neighbours": "O at 1.89, 1.91 and 1.95 Å; nearest metal Ga at 2.57 Å", "from_the_defect_Å": 1.49, "in_the_perfect_film": "O at 1.84, 1.85, 1.86 and 1.87 Å; nearest metal Zn at 2.95 Å", "moved_from_there_Å": 0.37, "s_electrons_gained_in_r²SCAN": 0.09, "in_the_perfect_film_in_r²SCAN": {"C_Q_MHz": 10.3, "η": 0.22}, "C_Q_MHz": {"r²SCAN": -16.4, "LAK": -17.6, "HSE06": -17.4}, "η": {"r²SCAN": 0.95, "LAK": 0.88, "HSE06": 0.93}}, {"nucleus": "⁷¹Ga of atom 42", "is": "a metal with a share of the trapped electrons", "neighbours": "O at 1.85, 1.89 and 1.91 Å; nearest metal Ga at 2.57 Å", "from_the_defect_Å": 1.72, "in_the_perfect_film": "O at 1.82, 1.86, 1.86 and 1.87 Å; nearest metal Zn at 3.05 Å", "moved_from_there_Å": 0.16, "s_electrons_gained_in_r²SCAN": 0.06, "in_the_perfect_film_in_r²SCAN": {"C_Q_MHz": 12.5, "η": 0.57}, "C_Q_MHz": {"r²SCAN": 15.5, "LAK": 15.9, "HSE06": 15.9}, "η": {"r²SCAN": 0.36, "LAK": 0.27, "HSE06": 0.35}}], "other_atoms_within_4_Å": {"columns": "the atom (and its neighbours), its distance from the defect in Å, C_Q in MHz in the perfect film in r²SCAN, the same here in r²SCAN, LAK and HSE06, and η here in r²SCAN", "rows": ["In 16 (5 O, was 6 O) 2.41 225 367 364 385 0.44", "O 153 (In2GaZn) 2.82 2.74 1.99 1.92 2.08 0.81", "O 99 (Ga3) 2.98 6.36 6.18 5.76 6.38 0.36", "O 146 (InGaZn2) 2.98 3.20 3.21 3.05 3.28 0.83", "O 91 (Ga2Zn2) 3.01 -2.96 -2.58 -2.46 -2.73 0.12", "O 74 (In2Ga) 3.03 4.74 4.65 4.27 4.87 0.81", "O 131 (In2Ga) 3.15 5.30 5.47 5.09 5.71 0.39", "O 93 (InGa2) 3.15 6.06 6.18 5.84 6.37 0.15", "O 150 (In3) 3.20 4.45 4.60 4.16 4.91 0.27", "In 4 (5 O) 3.20 -183 -171 -169 -179 0.77", "O 112 (In2Ga) 3.21 5.97 5.75 5.35 5.99 0.04", "O 141 (In2Ga) 3.42 -3.81 -3.83 -3.62 -3.97 0.86", "Ga 30 (4 O) 3.65 15.6 13.0 13.0 13.5 0.58", "O 94 (GaZn2) 3.65 4.91 4.79 4.58 4.89 0.34", "In 2 (5 O) 3.72 237 241 236 254 0.94", "O 164 (InZn2) 3.77 1.54 1.35 1.32 1.35 0.75", "Ga 34 (4 O) 3.81 27.4 27.0 27.1 27.8 0.43", "Zn 64 (4 O) 3.89 24.1 22.2 22.6 22.6 0.87"]}, "run_times": ["r²SCAN ground state, with core levels and field gradients, in VASP, 2 runs (167 to 168 atoms): 686 to 777 s each on 16 vCPUs (AMD EPYC).", "LAK ground state, with core levels and field gradients, in VASP (167 atoms): 930 s on 16 vCPUs (AMD EPYC).", "HSE06 ground state, with core levels and field gradients, in VASP (167 atoms): 3,214 s on 16 vCPUs (AMD EPYC)."]}